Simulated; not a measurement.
{"formula": "Y8GeP3Se4", "space_group": "R-3m", "property": "Bader charges", "method": {"name": "r²SCAN, with Bader's analysis of the density", "program": "our DFT code", "known_error": "In our tests on over 100 crystals, our DFT code's and VASP's mean charges of an element differed by 0.01 e in the median, and by about 0.3 e at most, in perchlorates, where our DFT code's match a calculation with all the electrons."}, "notes": ["A Bader charge is not an oxidation state: in a salt it's usually smaller, and in an alloy it also counts how the atoms share the space.", "Our own script averages the atoms' charges, and gives any maximum of the density on a bond between two like atoms of a non-metal or metalloid to those atoms.", "Electrons between the atoms, as in an electride, count as an atom's unless the density has a maximum there."], "values": {"mean_charges_e": {"Y": 1.79, "Ge": -2.13, "P": -2.03, "Se": -1.51}, "mean_basin_volumes_Å3": {"Y": 15.6, "Ge": 33.2, "P": 31.1, "Se": 32.4}}, "structure": {"cell": {"a": 8.108, "c": 20.09}, "sites": [["Y", "6c", 0, 0, 0.257], ["Y", "18h", 0.166, 0.834, 0.5893], ["Ge", "3a", 0, 0, 0], ["P", "9e", 0.5, 0, 0], ["Se", "3b", 0, 0, 0.5], ["Se", "9d", 0.5, 0, 0.5]], "relaxed_in": "r²SCAN", "starting_structure": "a calculated one from the Alexandria database"}, "ground_state": {"method": "r²SCAN", "program": "our DFT code", "energy_above_hull_meV_per_atom": 0, "magnetic_order": "none"}, "run_times": {"this_property": ["Our DFT code, r²SCAN single point with Bader charges (16 atoms, 8×8×8 k-mesh): 19 s on 16 vCPUs (AMD EPYC)."]}}